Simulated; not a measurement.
{"formula": "Sr3Au4Zn4", "space_group": "Immm", "property": "plasma frequency and Fermi velocity", "method": {"name": "r²SCAN", "program": "The DFT code and BoltzTraP2 26.3.1", "known_error": "In our tests on 28 metals, its plasma frequencies missed the measured ones by 13% in the median and were mostly too high, most of all in the magnets Fe and FeSn, at 1.7 and 2.6 times the measured."}, "notes": ["BoltzTraP2 interpolated the bands from 1056 irreducible k-points. The sums over the Fermi surface are at 300 K, without spin–orbit coupling. The plasma frequency is Drude's, unscreened. All electrons are taken to have one mean free path λ, which isn't calculated. Correlations that make electrons heavier are left out."], "structure": {"cell": {"a": 4.263, "b": 4.475, "c": 26.964}, "sites": [["Sr", "2a", 0, 0, 0], ["Sr", "4j", 0.5, 0, 0.3515], ["Au", "4i", 0, 0, 0.4476], ["Au", "4j", 0.5, 0, 0.1952], ["Zn", "4i", 0, 0, 0.2511], ["Zn", "4j", 0.5, 0, 0.0994]], "relaxed_in": "r²SCAN", "starting_structure": "a calculated one from the Open Quantum Materials Database"}, "values": {"plasma_frequency_eV": 4.56, "rms_fermi_velocity_1e5_m_per_s": 6.14, "resistivity_times_mean_free_path_1e-16_ohm_m2": 15.6, "lowest_plasma_frequency_eV": 4.26, "highest_plasma_frequency_eV": 5.02, "resistivity_times_mean_free_path_along_best_axis_1e-16_ohm_m2": 12.9, "resistivity_times_mean_free_path_along_worst_axis_1e-16_ohm_m2": 18.3}, "ground_state": {"method": "r²SCAN", "program": "dft", "energy_above_hull_meV_per_atom": 0, "magnetic_order": "none"}, "notes_on_the_results": {"notes": ["The plasma frequency is 5.02 eV along b, 4.38 along c and 4.26 along a, with a root mean square of 4.56. On their own k-mesh, these sums have 0.49 states per eV and atom at the Fermi level.", "The resistivity times λ is 12.9 × 10⁻¹⁶ Ω m² along b, 16.6 along a and 18.3 along c, with a harmonic mean of 15.6."]}, "run_times": {"this_property": ["r²SCAN single point with band energies, 7 runs (11 atoms, 200 k-points): from 17 s (bands at 67 k-points) to 39 s (bands at 1,056 k-points) on 16 vCPUs (AMD EPYC), summing to 2.9 min.", "BoltzTraP2, band interpolation and Boltzmann transport, 4 runs (11 atoms, 11 bands): from 5 s (67 irreducible k-points) to 16 s (1,056 irreducible k-points) on 4 vCPUs (AMD EPYC), summing to 37 s.", "Together these used 48 vCPU-minutes."]}}